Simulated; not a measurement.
{"formula": "DyOF", "space_group": "R-3m", "property": "Seebeck coefficient against doping and temperature", "of": {"carriers": "holes"}, "method": {"name": "Boltzmann equation at a constant relaxation time, on r²SCAN's bands with spin–orbit coupling", "program": "VASP 6.6.1 and BoltzTraP2 26.3.1", "known_error": "In our only tests with gaps over 1 eV in r²SCAN, on three oxides and TiCoSb, whose gaps reach 2.2 eV, it fell short of all 14 measured coefficients, typically by a third."}, "notes": ["The bands are VASP's, with its own PAW files, since our DFT code can't give spin–orbit coupling with the PAW files that we made to hold 4f in the core. So their gap without the coupling can differ from the ground state's.", "BoltzTraP2 interpolated the bands from 113 k-points that symmetry leaves distinct, and misses further points near the edges by about 1 meV.", "Each mass is that of one parabolic band with as many holes and the same conductivity or Seebeck coefficient.", "While one sign of carrier conducts, the coefficient depends on how the relaxation time changes with energy, and not on its length. The second set of values has scattering in proportion to the density of states, which in doped crystals missed measurements by more, nearly always falling short, and sometimes had the wrong sign.", "Doping only moves the Fermi level in the static crystal's bands, which is crude at 10²¹ per cm³. Phonon drag and polarons are left out, and whether the crystal can be so doped or so heated isn't calculated.", "The remaining notes are on the crystal's structure and ground state.", "Dy is calculated as trivalent, with its 4f electrons held in the core, so their moment and levels are left out. Its PAW file is pslibrary's, regenerated with an added f projector that was set by agreement with VASP.", "The gap in r²SCAN is usually too narrow, but the 4f levels that are left out, above all Pr's and Tb's, can really lie inside a wide gap, and make the real one narrower still."], "caution": "Some of these results are doubtful; see the notes after them.", "values": {"net_doping_per_cm3": [1e+18, 1e+19, 1e+20, 1e+21], "seebeck_coefficient_microvolt_per_K": {"300 K": [722, 524, 325, 130], "600 K": [780, 581, 383, 185], "900 K": [813, 615, 416, 218]}, "seebeck_coefficient_with_scattering_by_density_of_states_microvolt_per_K": {"300 K": [714, 516, 317, 122], "600 K": [764, 565, 367, 166], "900 K": [789, 591, 392, 192]}, "seebeck_coefficient_by_axis_microvolt_per_K": {"a": {"300 K": [722, 523, 325, 130], "600 K": [778, 580, 382, 183], "900 K": [810, 612, 413, 215]}, "c": {"300 K": [746, 550, 354, 174], "600 K": [968, 770, 573, 383], "900 K": [992, 795, 596, 392]}}, "conductivity_over_relaxation_time_1e18_per_ohm_m_s": {"300 K": [0.01, 0.1, 1.0, 10], "600 K": [0.0094, 0.094, 0.94, 9.0], "900 K": [0.0079, 0.079, 0.78, 7.4]}, "conductivity_over_relaxation_time_by_axis_1e18_per_ohm_m_s": {"a": {"300 K": [0.015, 0.15, 1.5, 15], "600 K": [0.014, 0.14, 1.4, 13], "900 K": [0.012, 0.12, 1.2, 11]}, "c": {"300 K": [8.4e-05, 0.00084, 0.0084, 0.09], "600 K": [0.00017, 0.0018, 0.018, 0.22], "900 K": [0.00036, 0.0036, 0.037, 0.42]}}, "fermi_level_below_the_valence_band_top_eV": {"300 K": [-0.17, -0.11, -0.04, 0.04], "600 K": [-0.37, -0.25, -0.13, 0.01], "900 K": [-0.59, -0.42, -0.24, -0.04]}, "conductivity_mass_in_electron_masses": {"300 K": [2.7, 2.7, 2.7, 2.8], "600 K": [3.0, 3.0, 3.0, 3.1], "900 K": [3.6, 3.6, 3.6, 3.8]}, "seebeck_mass_in_electron_masses": {"300 K": [5.9, 5.9, 5.8, 5.0], "600 K": [4.6, 4.6, 4.5, 4.2], "900 K": [4.0, 4.0, 3.9, 3.7]}, "highest_power_factor_over_relaxation_time_1e10_W_per_m_K2_s": {"300 K": 18, "600 K": 31, "900 K": 35}, "doping_at_that_power_factor_per_cm3": {"300 K": 6e+20, "600 K": 1e+21, "900 K": 1e+21}, "seebeck_coefficient_at_that_power_factor_microvolt_per_K": {"300 K": 171, "600 K": 185, "900 K": 218}, "gap_of_these_bands_eV": 5.53}, "structure": {"cell": {"a": 3.789, "c": 18.845}, "sites": [["Dy", "6c", 0, 0, 0.2417], ["O", "6c", 0, 0, 0.1213], ["F", "6c", 0, 0, 0.3696]], "relaxed_in": "r²SCAN", "starting_structure": "a calculated one from the Materials Project"}, "ground_state": {"method": "r²SCAN", "program": "our DFT code", "energy_above_hull_meV_per_atom": 0, "magnetic_order_without_4f_moments": "none"}, "notes_on_the_results": {"notes": ["The bands have a gap of 5.53 eV, against a gap of 5.55 eV without spin–orbit coupling. The 4f electrons of Dy are held in the core. That leaves out their moments, which would scatter the carriers, and their levels, which may lie in the gap and trap them.", "Within 0.3 eV of their top, the valence bands have maxima at a point near k = (0.33, 0.32, 0.09) (2 valleys) and at Γ (one valley, 0.21 eV lower). Here k is in the reciprocal axes of the conventional cell. Valleys with a barrier of under 15 meV between them count as one.", "The values without an axis are for grains of all orientations side by side. It can conduct under 5% as well along c as it does at best, so the coefficient there is of little use.", "The highest power factor is sought among the dopings of 10¹⁷ to 10²¹ per cm³ that give the coefficient the carriers' own sign, and leave the Fermi level within 0.5 eV of the gap. At 600 and 900 K it is still rising at one of those limits."]}, "run_times": {"this_property": ["VASP, r²SCAN single point, 2 runs (6 atoms): 29 s (64 k-points, light settings) and 63 s (256 k-points) on 4 vCPUs (AMD EPYC).", "VASP, r²SCAN single point with band energies (6 atoms, 108 k-points, bands at 110 k-points): 1.9 min on 4 vCPUs (AMD EPYC).", "VASP, r²SCAN+SOC single point with band energies, 2 runs (6 atoms, 108 k-points): 8.0 min (bands at 58 k-points) and 9.8 min (bands at 79 k-points) on 4 vCPUs (AMD EPYC).", "BoltzTraP2, band interpolation and Boltzmann transport (6 atoms, 4 bands, 113 irreducible k-points): 5 s on 4 vCPUs (Intel Xeon).", "BoltzTraP2, band interpolation and search for valleys (6 atoms, 4 bands, 113 irreducible k-points): 3 s on 4 vCPUs (AMD EPYC).", "Together these used 85 vCPU-minutes."]}}